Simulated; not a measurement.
{"formula": "Ag3Co(CN)6", "space_group": "P-31m", "property": "Seebeck coefficient against doping and temperature", "of": {"carriers": "electrons"}, "method": {"name": "Boltzmann equation at a constant relaxation time, on r²SCAN's bands with spin–orbit coupling", "program": "The DFT code and BoltzTraP2 26.3.1", "known_error": "In our only tests with gaps over 1 eV in r²SCAN, on three oxides and TiCoSb, whose gaps reach 2.2 eV, it fell short of all 14 measured coefficients, typically by a third."}, "notes": ["BoltzTraP2 interpolated the bands from 122 k-points that symmetry leaves distinct, and misses further points near the edges by about 1 meV.", "Each mass is that of one parabolic band with as many electrons and the same conductivity or Seebeck coefficient.", "The values without an axis are for grains of all orientations side by side.", "While one sign of carrier conducts, the coefficient depends on how the relaxation time changes with energy, and not on its length. The second set of values has scattering in proportion to the density of states, which in doped crystals missed measurements by more, nearly always falling short, and sometimes had the wrong sign.", "Doping only moves the Fermi level in the static crystal's bands, which is crude at 10²¹ per cm³. Phonon drag and polarons are left out, and whether the crystal can be so doped or so heated isn't calculated.", "The remaining notes are on the crystal's structure and ground state.", "The gap in r²SCAN is typically 20 to 30% too narrow, by our tests."], "caution": "Some of these results are doubtful; see the notes after them.", "structure": {"cell": {"a": 6.658, "c": 7.411}, "sites": [["Ag", "3f", 0.5, 0, 0], ["Co", "1b", 0, 0, 0.5], ["C", "6k", 0.2218, 0, 0.3462], ["N", "6k", 0.3455, 0, 0.2366]], "relaxed_in": "r²SCAN", "starting_structure": "a calculated one from the Materials Project"}, "values": {"net_doping_per_cm3": [1e+18, 1e+19, 1e+20, 1e+21], "seebeck_coefficient_microvolt_per_K": {"300 K": [-679, -481, -284, -104], "600 K": [-751, -552, -354, -162], "900 K": [-782, -584, -385, -187]}, "seebeck_coefficient_with_scattering_by_density_of_states_microvolt_per_K": {"300 K": [-648, -450, -254, -75], "600 K": [-717, -519, -321, -130], "900 K": [-755, -557, -359, -164]}, "seebeck_coefficient_by_axis_microvolt_per_K": {"a": {"300 K": [-681, -483, -286, -109], "600 K": [-755, -557, -359, -166], "900 K": [-785, -587, -388, -190]}, "c": {"300 K": [-678, -479, -282, -101], "600 K": [-747, -549, -351, -158], "900 K": [-780, -581, -383, -185]}}, "conductivity_over_relaxation_time_1e18_per_ohm_m_s": {"300 K": [0.017, 0.17, 1.7, 16], "600 K": [0.015, 0.15, 1.5, 14], "900 K": [0.012, 0.12, 1.2, 11]}, "conductivity_over_relaxation_time_by_axis_1e18_per_ohm_m_s": {"a": {"300 K": [0.011, 0.11, 1.1, 10], "600 K": [0.0096, 0.096, 0.96, 9.0], "900 K": [0.0083, 0.083, 0.82, 7.7]}, "c": {"300 K": [0.03, 0.3, 3.0, 26], "600 K": [0.025, 0.25, 2.5, 23], "900 K": [0.021, 0.21, 2.1, 19]}}, "fermi_level_above_the_conduction_band_bottom_eV": {"300 K": [-0.15, -0.09, -0.02, 0.07], "600 K": [-0.34, -0.22, -0.1, 0.04], "900 K": [-0.56, -0.38, -0.2, 0.0]}, "conductivity_mass_in_electron_masses": {"300 K": [1.6, 1.6, 1.6, 1.8], "600 K": [1.9, 1.9, 1.9, 2.1], "900 K": [2.3, 2.3, 2.3, 2.5]}, "seebeck_mass_in_electron_masses": {"300 K": [4.2, 4.2, 4.1, 3.8], "600 K": [3.7, 3.7, 3.6, 3.4], "900 K": [3.1, 3.1, 3.1, 2.9]}, "highest_power_factor_over_relaxation_time_1e10_W_per_m_K2_s": {"300 K": 19, "600 K": 36, "900 K": 40}, "doping_at_that_power_factor_per_cm3": {"300 K": 4e+20, "600 K": 9e+20, "900 K": 1e+21}, "seebeck_coefficient_at_that_power_factor_microvolt_per_K": {"300 K": -161, "600 K": -174, "900 K": -187}, "gap_of_these_bands_eV": 3.44}, "ground_state": {"method": "r²SCAN", "program": "dft", "energy_above_hull_meV_per_atom": 370, "magnetic_order": "none"}, "notes_on_the_results": {"notes": ["The bands have a gap of 3.44 eV, against a gap of 3.49 eV without spin–orbit coupling.", "Within 0.3 eV of their bottom, the conduction bands have minima at L (3 valleys) and at a point near k = (0.33, 0.33, 0.33) (2 valleys, 0.03 eV higher). Here k is in the reciprocal axes of the conventional cell. Valleys with a barrier of under 15 meV between them count as one.", "The highest power factor is sought among the dopings of 10¹⁷ to 10²¹ per cm³ that give the coefficient the carriers' own sign, and leave the Fermi level within 0.5 eV of the gap. At 900 K it is still rising at one of those limits.", "The remaining notes are on the crystal's structure and ground state.", "The crystal's relaxation moved far from the starting structure."]}, "run_times": {"this_property": ["r²SCAN+SOC single point with band energies, 2 runs (16 atoms, 48 k-points): 16 s (bands at 24 k-points) and 58 s (bands at 138 k-points) on 16 vCPUs (Intel Xeon).", "BoltzTraP2, band interpolation and Boltzmann transport (16 atoms, 11 bands, 122 irreducible k-points): 6 s on 4 vCPUs (AMD EPYC).", "BoltzTraP2, band interpolation and search for valleys (16 atoms, 11 bands, 122 irreducible k-points): 3 s on 4 vCPUs (AMD EPYC).", "Together these used 20 vCPU-minutes."]}}